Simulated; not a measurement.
{"formula": "CaThB8", "space_group": "Cmmm", "property": "electric field gradients and quadrupole couplings", "method": {"name": "r²SCAN", "program": "dft", "known_error": "In our tests on 74 crystals, 83 quadrupole couplings of various elements lay typically 10% from the measured ones, and within 25% four times in five, though small ones can be far off."}, "notes": ["The gradients are for atoms at rest. Vzz is the tensor's principal value of largest size. A coupling is the size of eQVzz/h, for the isotope's tabulated quadrupole moment Q (Stone, IAEA, INDC(NDS)-0833, 2021). A site's number counts its element's sites in the structure's order.", "Spin–orbit coupling is left out, which can move the gradients at and beside Th. In our tests it moved some heavy elements' by next to nothing, and Bi's in Bi₂Se₃ by over half.", "We haven't compared a gradient at Th with measurement, so the known error doesn't cover it."], "caution": "Some of these results are doubtful; see the notes after them.", "values": {"sites": {"Ca": {"Vzz_1e21_V_per_m2": 0.84, "asymmetry": 0.98, "isotope": "43Ca", "quadrupole_coupling_size_MHz": 0.825, "highest_NQR_line_MHz": 0.158}, "Th": {"Vzz_1e21_V_per_m2": 19.3, "asymmetry": 0.34, "isotope": "229Th", "quadrupole_coupling_size_MHz": 1452, "highest_NQR_line_MHz": 426}, "B1": {"Vzz_1e21_V_per_m2": 1.25, "asymmetry": 0.01, "Vzz_axis": "along c", "isotope": "11B", "quadrupole_coupling_size_MHz": 1.23, "highest_NQR_line_MHz": 0.613}, "B2": {"Vzz_1e21_V_per_m2": 0.9, "asymmetry": 0.12, "Vzz_axis": "along c", "isotope": "11B", "quadrupole_coupling_size_MHz": 0.88, "highest_NQR_line_MHz": 0.441}, "B3": {"Vzz_1e21_V_per_m2": -0.8, "asymmetry": 0.55, "Vzz_axis": "along c (towards a neighbouring B)", "isotope": "11B", "quadrupole_coupling_size_MHz": 0.783, "highest_NQR_line_MHz": 0.411}, "B4": {"Vzz_1e21_V_per_m2": -0.76, "asymmetry": 0.65, "Vzz_axis": "towards a neighbouring B", "isotope": "11B", "quadrupole_coupling_size_MHz": 0.745, "highest_NQR_line_MHz": 0.398}, "B5": {"Vzz_1e21_V_per_m2": -0.89, "asymmetry": 0.56, "Vzz_axis": "towards a neighbouring B", "isotope": "11B", "quadrupole_coupling_size_MHz": 0.873, "highest_NQR_line_MHz": 0.458}}}, "structure": {"cell": {"a": 10.082, "b": 10.282, "c": 4.095}, "sites": [["Ca", "4i", 0, 0.1804, 0], ["Th", "4g", 0.3144, 0, 0], ["B", "4h", 0.0894, 0, 0.5], ["B", "4j", 0, 0.413, 0.5], ["B", "8m", 0.25, 0.25, 0.204], ["B", "8q", 0.143, 0.3175, 0.5], ["B", "8q", 0.1808, 0.1437, 0.5]], "relaxed_in": "r²SCAN", "starting_structure": "a guess, made by putting other elements into another crystal's structure, and relaxing or resizing it with learned potentials"}, "ground_state": {"method": "r²SCAN", "program": "dft", "energy_above_hull_meV_per_atom": 0, "magnetic_order": "none"}, "notes_on_the_results": {"notes": ["By Löwdin's projections, B1's p orbital along the axis of Vzz holds 0.81 electrons, and the two across it 0.89 each on average; B2's p orbital along the axis of Vzz holds 0.84 electrons, and the two across it 0.88 each on average; B5's p orbital along the axis of Vzz holds 0.88 electrons, and the two across it 0.78 each on average. These counts move charge from anions to cations, so they compare only between sites with like neighbours, and to about 0.03 electron. In our tests an imbalance of under 0.2 electron followed the gradient poorly.", "At Ca and Th, a coarser mesh of k-points may change the gradient by up to a quarter, or by 0.04 × 10²¹ V/m² where it is small.", "Where the asymmetry is near 1, Vzz's sign and axis say little."]}, "run_times": {"this_property": ["r²SCAN single point with electric field gradients, 2 runs (20 atoms): 5 s (400 k-points) and 18 s (900 k-points) on 16 vCPUs.", "r²SCAN single point (20 atoms, 400 k-points): 8 s on 16 vCPUs (AMD EPYC).", "Together these used 8.3 vCPU-minutes."]}}